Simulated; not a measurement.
{"formula": "C16H16N2O10Zn", "space_group": "P1", "property": "relaxed structure and formation energy", "method": {"name": "r²SCAN+rVV10", "program": "dft", "known_error": "On molecular and organic crystals with hydrogen in our tests, none with a Hubbard U, it put 14 formation energies 0.1 eV per atom below their measured enthalpies, and made volumes 5% too small, on average. Its competing phases and elements may have used one too. Put on one zero, their energies agreed within 0.13 meV per atom in nine of ten, but about one magnetic run in fifty ended in another state."}, "notes": ["The hull is built from a list of measured and predicted phases of these elements, in the same method. Most of those were relaxed by a learned potential and then loosely by DFT, which in a few left the potential's cell as it was.", "The formation energy leaves out zero-point energy, which matters with so much hydrogen.", "An organic compound can lie far above the hull and still keep, since its bonds change only over high barriers.", "The groups are judged by their atoms' distances, and leave out bonds to metals.", "A label such as N1 counts that element's sites, in the structure's order.", "The formation energy is relative to N₂ molecules, H₂ molecules, hcp Zn, graphite and O₂ molecules.", "Our list of phases has no other structure of this formula, so none was compared.", "The gap in r²SCAN+rVV10 is typically 20 to 30% too narrow, by our tests."], "structure": {"cell": {"a": 6.741, "b": 7.72, "c": 8.328, "alpha": 104.23, "beta": 93.31, "gamma": 101.32}, "sites": [["N", "1a", -0.0074, -0.0026, -0.0053], ["N", "1a", 0.3099, 0.2942, 0.6611], ["H", "1a", 0.1369, 0.3373, 0.4666], ["H", "1a", 0.2247, 0.216, 0.1193], ["H", "1a", 0.3117, 0.9014, 0.7619], ["H", "1a", 0.2865, 0.5647, 0.7504], ["H", "1a", 0.4383, 1.0113, 0.1988], ["H", "1a", 0.4726, 0.2395, 0.8538], ["H", "1a", 0.5165, 0.5106, 0.8227], ["H", "1a", 0.6167, 0.9165, 0.5047], ["H", "1a", 0.6778, 0.0407, 0.3855], ["H", "1a", 0.7496, 0.0439, 0.8569], ["H", "1a", 0.7708, 0.7724, 0.869], ["H", "1a", 0.7503, 0.2465, 0.6227], ["H", "1a", 0.8795, 0.4412, 0.6358], ["H", "1a", 0.9679, 0.2241, 0.9039], ["H", "1a", 0.9605, 0.5505, 0.9451], ["H", "1a", 0.976, 0.0059, 0.357], ["Zn", "1a", 0.6516, 0.5299, 0.2674], ["C", "1a", 0.0234, 0.7298, 0.4905], ["C", "1a", 0.0247, 0.6961, -0.0135], ["C", "1a", 0.0838, 0.052, 0.4673], ["C", "1a", 0.1305, 0.929, 0.5522], ["C", "1a", 0.173, 0.2349, 0.5245], ["C", "1a", 0.1762, 0.068, 0.0852], ["C", "1a", 0.2161, 0.7645, 0.0766], ["C", "1a", 0.2698, 0.9945, 0.6945], ["C", "1a", 0.2918, 0.9532, 0.1259], ["C", "1a", 0.3362, 0.6326, 0.1186], ["C", "1a", 0.3598, 0.1783, 0.7462], ["C", "1a", 0.4053, 0.4893, 0.7158], ["C", "1a", 0.5116, 0.5645, 0.5817], ["C", "1a", 0.7878, 0.2244, 0.1073], ["C", "1a", 0.8726, 0.1227, 0.9536], ["C", "1a", 0.9161, 0.8155, 0.9454], ["O", "1a", 0.047, 0.6253, 0.578], ["O", "1a", 0.2516, 0.4687, 0.0867], ["O", "1a", 0.5055, 0.4528, 0.4405], ["O", "1a", 0.5201, 0.7029, 0.183], ["O", "1a", 0.5927, 0.7302, 0.6241], ["O", "1a", 0.616, 0.0363, 0.4866], ["O", "1a", 0.6866, 0.338, 0.0755], ["O", "1a", 0.8201, 0.1941, 0.2439], ["O", "1a", 0.8188, 0.3617, 0.7025], ["O", "1a", 0.916, 0.6907, 0.3506]], "relaxed_in": "r²SCAN+rVV10", "before_relaxation": {"source": "a measured one from the Crystallography Open Database", "space_group": "P1", "cell": {"a": 7.051, "b": 7.745, "c": 8.453, "alpha": 107.54, "beta": 95.45, "gamma": 98.72}, "sites": [["N", "1a", 0, 0, 0], ["N", "1a", 0.3155, 0.2922, 0.6491], ["H", "1a", 0.1395, 0.3127, 0.4598], ["H", "1a", 0.2339, 0.1866, 0.0957], ["H", "1a", 0.3065, 0.9216, 0.7407], ["H", "1a", 0.3075, 0.5615, 0.7427], ["H", "1a", 0.4197, 0.9979, 0.1701], ["H", "1a", 0.4646, 0.2217, 0.8213], ["H", "1a", 0.5001, 0.5122, 0.809], ["H", "1a", 0.6001, 0.9336, 0.4193], ["H", "1a", 0.6209, 0.0889, 0.4387], ["H", "1a", 0.7822, 0.0561, 0.8637], ["H", "1a", 0.7943, 0.7796, 0.9129], ["H", "1a", 0.8259, 0.2622, 0.6632], ["H", "1a", 0.8867, 0.4464, 0.6616], ["H", "1a", 0.9636, 0.2171, 0.9248], ["H", "1a", 0.968, 0.5808, 0.9886], ["H", "1a", 0.9858, 0.0081, 0.3683], ["Zn", "1a", 0.6419, 0.5269, 0.2764], ["C", "1a", 0.0088, 0.7358, 0.4924], ["C", "1a", 0.027, 0.703, 0.0096], ["C", "1a", 0.081, 0.0508, 0.4624], ["C", "1a", 0.1256, 0.9313, 0.5453], ["C", "1a", 0.1738, 0.2324, 0.5153], ["C", "1a", 0.1807, 0.0627, 0.0733], ["C", "1a", 0.2153, 0.7615, 0.0824], ["C", "1a", 0.2718, 0.9989, 0.6819], ["C", "1a", 0.2925, 0.95, 0.1172], ["C", "1a", 0.3325, 0.6317, 0.1243], ["C", "1a", 0.3652, 0.1781, 0.7305], ["C", "1a", 0.4069, 0.4896, 0.7096], ["C", "1a", 0.5087, 0.5586, 0.5853], ["C", "1a", 0.7863, 0.2231, 0.1061], ["C", "1a", 0.8819, 0.1256, 0.9581], ["C", "1a", 0.9218, 0.8232, 0.9664], ["O", "1a", 0.0413, 0.6404, 0.5806], ["O", "1a", 0.2551, 0.4696, 0.0833], ["O", "1a", 0.5036, 0.4459, 0.4385], ["O", "1a", 0.5065, 0.6965, 0.1941], ["O", "1a", 0.5873, 0.7224, 0.6367], ["O", "1a", 0.6324, 0.0255, 0.5007], ["O", "1a", 0.6859, 0.3337, 0.0768], ["O", "1a", 0.8154, 0.1922, 0.2385], ["O", "1a", 0.8288, 0.372, 0.6993], ["O", "1a", 0.8914, 0.6947, 0.3608]]}}, "values": {"formation_energy_eV_per_atom": -0.531, "energy_above_hull_meV_per_atom": 187, "cohesive_energy_eV_per_atom": 4.99, "band_gap_eV": 2.89, "gap_is_direct": true, "least_direct_gap_eV": 2.89, "density_g_per_cm3": 1.87, "volume_Å3_per_atom": 9.1, "magnetic_order": "none", "covalent_groups_of_non_metals_per_formula_unit": {"C8H6NO4": 2, "H2O": 2}, "dimensions_of_bonding": 2, "is_polar": true, "nearest_neighbours_Å": {"H–O": 0.97, "H–C": 1.08, "C–O": 1.23, "N–C": 1.35, "C–C": 1.37, "Zn–O": 1.94}, "neighbours": {"N1 and N2": "3 C at 1.35 to 1.46 Å", "H1, H2, H3, H4, H5, H6, H7, H10, H11, H14, H15 and H16": "1 C at 1.08 to 1.09 Å", "H8, H12 and H13": "1 O at 0.97 to 0.98 Å, facing 1 O at 1.77 to 1.93 Å (O–H···O 157 to 177°)", "H9": "1 O at 0.97 Å, facing 1 O at 2.02 Å (O–H···O 148°)", "Zn": "4 O (2 at 1.94, 1 at 1.95 and 1 at 1.98 Å) [ZnO₄ tetrahedron, angles 98 to 117°]", "C1, C10, C13 and C14": "2 O at 1.23 to 1.28 Å (126 to 128° apart) and 1 C at 1.51 to 1.53 Å", "C2, C3, C8 and C9": "1 H at 1.08 Å and 2 C at 1.37 to 1.39 Å (C–C–C 119 to 120°)", "C4 and C7": "3 C at 1.39 to 1.51 Å", "C5, C6, C11 and C16": "1 H at 1.08 Å, 1 N at 1.35 Å and 1 C at 1.37 to 1.38 Å (N–C–C 120°)", "C12 and C15": "2 H at 1.09 Å (108 to 111° apart), 1 N at 1.46 Å and 1 C at 1.53 Å (N–C–C 112 to 114°)", "O1, O2, O5 and O8": "1 C at 1.23 to 1.24 Å", "O3, O4, O7 and O10": "1 C at 1.27 to 1.28 Å and 1 Zn at 1.94 to 1.98 Å (C–O–Zn 113 to 132°)", "O6 and O9": "2 H at 0.97 to 0.98 Å (106 to 107° apart)"}, "lowest_mixture_of_other_formulas": [{"formula": "(NH4)4(CO3)(HCO3)2·H2O", "space_group": "Fmm2", "share_of_atoms": 0.411, "formation_energy_eV_per_atom": -0.915, "structure_is_from": "the Materials Project"}, {"formula": "C", "share_of_atoms": 0.311}, {"formula": "H2O", "space_group": "R-3", "share_of_atoms": 0.167, "formation_energy_eV_per_atom": -1.067, "structure_is_from": "the Materials Project"}, {"formula": "Zn7(CO3)2(OH)10", "space_group": "C2/c", "share_of_atoms": 0.078, "formation_energy_eV_per_atom": -1.403, "structure_is_from": "the Materials Project"}, {"formula": "ZnCO3", "space_group": "R-3c", "share_of_atoms": 0.033, "formation_energy_eV_per_atom": -1.623, "structure_is_from": "the Materials Project"}], "energy_above_that_mixture_meV_per_atom": 187}, "measured": ["Measured at an unlisted temperature: a = 7.051 Å, b = 7.745 Å, c = 8.453 Å, α = 107.54°, β = 95.45° and γ = 98.72° (Kong and Wu, CrystEngComm, 2012; COD 7207145). The relaxed volume is 4.8% smaller. In the measured cell, the relaxed fractional coordinates put every atom but H within 0.20 Å of its measured place, and every H within 0.79 Å. A measured place of H is often rough, above all where it was found with X-rays, which hardly see H and put it too near the atom that it is bonded to.", "Measured: volume 9.56 Å³/atom (293 K, diffraction)."], "notes_on_the_results": {"notes": ["DFT reaches this structure both by itself and after a learned potential has taken the relaxation's first steps. No distortion of lower symmetry was looked for, except any that an order of spins or orbitals brings, so the crystal may be unstable against one.", "The strongest bonds, judged by their lengths, form layers and separate H₂O groups, and the shortest contact between those is H–O at 1.77 Å. That joins two of one kind of part, and not parts of different kinds. Between atoms other than H it is O–O at 2.75 Å.", "No moments survive from a start with parallel spins.", "The band gap is direct, at the zone-boundary point k = (0.5, 0, 0). The valence bands are as high at a point near k = (0.34, 0.01, 0.04), to within 0.01 eV. Here k is in the reciprocal axes of the conventional cell."]}, "run_times": {"relaxation_and_ground_state": ["The learned potential PET-MAD, first guess at the structure, which DFT may not use (45 atoms): 38 s on 4 vCPUs (AMD EPYC).", "r²SCAN+rVV10 single point, 2 runs (45 atoms, 30 k-points, spin-polarised): 23 to 24 s each on 16 vCPUs (AMD EPYC).", "r²SCAN+rVV10 relaxation, 4 runs (45 atoms): from 9 s (18 k-points, 2 steps) to 51 s (30 k-points, 15 steps) on 16 vCPUs (AMD EPYC), summing to 2.1 min.", "r²SCAN+rVV10 single point with band energies, 3 runs (45 atoms, 30 k-points): from 17 s (bands at 15 k-points) to 35 s (bands at 105 k-points) on 16 vCPUs (AMD EPYC), summing to 73 s.", "Together these used 68 vCPU-minutes."]}}